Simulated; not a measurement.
{"formula": "GaSnBr5", "space_group": "Cc", "property": "relaxed structure and formation energy", "method": {"name": "r²SCAN+rVV10", "program": "dft"}, "notes": ["The values with spin–orbit coupling rest on a further run, with no atom moved. All the others leave it out.", "The hull is built from a list of measured and predicted phases of these elements, in the same method. Most of those were relaxed by a learned potential and then loosely by DFT, which in a few left the potential's cell as it was.", "A label such as Br1 counts that element's sites, in the structure's order.", "Our list of phases has no other structure of this formula, so none was compared.", "The gap of a halide in r²SCAN+rVV10 is typically 25 to 35% too narrow, by our tests."], "caution": "Some of these results are doubtful; see the notes after them.", "values": {"formation_energy_eV_per_atom": -0.834, "energy_above_hull_meV_per_atom": 53, "cohesive_energy_eV_per_atom": 2.82, "band_gap_eV": 2.94, "gap_is_direct": false, "least_direct_gap_eV": 3.12, "density_g_per_cm3": 4.05, "volume_Å3_per_atom": 34.47, "magnetic_order": "none", "formation_energy_with_spin_orbit_eV_per_atom": -0.828, "band_gap_with_spin_orbit_eV": 2.88, "least_direct_gap_with_spin_orbit_eV": 3.0, "dimensions_of_bonding": 3, "is_polar": true, "nearest_neighbours_Å": {"Ga–Br": 2.31, "Sn–Br": 2.56}, "neighbours": {"Ga": "4 Br (1 at 2.31, 1 at 2.33 and 2 at 2.37 Å) [GaBr₄ tetrahedron, angles 103 to 115°]", "Sn": "5 Br (1 at 2.56 and 4 at 2.91 to 3.26 Å) [1 more Br at 3.63 Å]", "Br1": "1 Sn at 2.56 Å", "Br2, Br3 and Br4": "1 Ga at 2.31 to 2.37 Å and 1 Sn at 3.09 to 3.26 Å (Ga–Br–Sn 112 to 138°)", "Br5": "1 Ga at 2.37 Å and 1 Sn at 2.91 Å (Ga–Br–Sn 121°)"}, "lowest_mixture_of_other_formulas": [{"formula": "Ga2SnBr8", "space_group": "C2/c", "share_of_atoms": 0.786, "formation_energy_eV_per_atom": -0.902, "structure_is_from": "Alexandria"}, {"formula": "SnBr2", "space_group": "Pnma", "share_of_atoms": 0.214, "formation_energy_eV_per_atom": -0.832, "structure_is_from": "the Materials Project"}], "energy_above_that_mixture_meV_per_atom": 53}, "structure": {"cell": {"a": 11.75, "b": 9.177, "c": 11.553, "beta": 129.21}, "sites": [["Ga", "4a", 0, 0.0711, 0], ["Sn", "4a", 0.0221, 0.5592, 0.2445], ["Br", "4a", 0.1145, 0.4649, 0.499], ["Br", "4a", -0.0872, 0.2487, 0.0675], ["Br", "4a", 0.237, 0.0039, 0.7015], ["Br", "4a", 0.3458, 0.3631, 0.9029], ["Br", "4a", 0.5038, 0.3624, 0.3043]], "relaxed_in": "r²SCAN+rVV10", "before_relaxation": {"source": "a calculated one from the Alexandria database", "space_group": "Cc", "cell": {"a": 11.236, "b": 10.519, "c": 11.165, "beta": 119.94}, "sites": [["Ga", "4a", 0, 0.0986, 0], ["Sn", "4a", 0.0048, 0.4953, 0.2582], ["Br", "4a", 0.0061, 0.4005, 0.4763], ["Br", "4a", 0.016, 0.2097, 0.1919], ["Br", "4a", 0.1907, 0.041, 0.5752], ["Br", "4a", 0.3128, 0.4519, 0.9142], ["Br", "4a", 0.4749, 0.2783, 0.3103]]}}, "notes_on_the_results": {"notes": ["DFT reaches this structure both by itself and after a learned potential has taken the relaxation's first steps. No distortion of lower symmetry was looked for, except any that an order of spins or orbitals brings, so the crystal may be unstable against one.", "The crystal's relaxation moved far from the starting structure.", "Through its 4 Br, Ga shares corners with 4 Sn. Through its 5 Br, Sn shares corners with 4 Ga.", "The formation energy is relative to α-Ga, grey Sn and solid Br₂.", "No moments survive from a start with parallel spins.", "The band gap is indirect, from the zone-boundary point k = (1, 0, −1) to a point near k = (0.13, 0, −0.42). The least direct gap lies at a point near k = (0, 0.27, 0). Here k is in the reciprocal axes of the conventional cell."], "on_the_method": {"known_error": "On compounds with a large volume per atom in our tests, it missed measured formation enthalpies by 0.06 eV per atom and volumes by 1.7% on average. Its competing phases and elements may have used any of our builds. Put on one zero, their energies agreed within 0.13 meV per atom in nine of ten, but about one magnetic run in fifty ended in another state."}}, "run_times": {"relaxation_and_ground_state": ["The learned potential PET-MAD, first guess at the structure, which DFT may not use (14 atoms): 18 s on 4 vCPUs (Intel Xeon).", "r²SCAN+rVV10 single point, 3 runs (14 atoms): from 19 s (16 k-points) to 38 s (18 k-points, spin-polarised) on 4 vCPUs (Intel Xeon), summing to 92 s.", "r²SCAN+rVV10 relaxation, 4 runs (14 atoms): from 9 s (16 k-points, 6 steps) to 32 s (12 k-points, 17 steps) on 16 vCPUs (Intel Xeon), summing to 80 s.", "r²SCAN+rVV10 single point with band energies, 2 runs (14 atoms, 18 k-points): 13 s (bands at 41 k-points) and 20 s (bands at 65 k-points) on 16 vCPUs (Intel Xeon).", "r²SCAN+rVV10 single point with band energies (14 atoms, 18 k-points, bands at 15 k-points): 41 s on 4 vCPUs (Intel Xeon).", "r²SCAN+rVV10+SOC single point with band energies (14 atoms, 16 k-points, bands at 13 k-points): 30 s on 16 vCPUs (Intel Xeon).", "Together these used 48 vCPU-minutes."]}}